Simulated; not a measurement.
{"subject": "a clean grain boundary", "material": "Ag (fcc)", "boundary": "Σ51 (551)[1-10] symmetric tilt boundary", "method": "Plane-wave PAW DFT in our DFT code, at 0 K, without vibrations or spin–orbit coupling. The cell is a periodic bicrystal of 44 atoms, with two equivalent boundaries about 13 Å apart. r²SCAN relaxed its atoms (to 0.01 eV/Å, from a shaken start in place of the program's test for saddles) and its third vector, with the other two held at r²SCAN's bulk lattice. The boundary's energy is the bicrystal's excess over the perfect crystal, on the same k-points in the plane. The work of separation is the energy to part one boundary into two faces in the same repeat, so it has no plastic work and no larger reconstruction. The faces are as the cut leaves them, and may keep part of the boundary. r²SCAN relaxed the faces on a coarser mesh, and their energy is on the bicrystal's. The values in PBEsol and RPBE are single points on r²SCAN's structures, scaled evenly to each method's own bulk volume. The bicrystal's mesh has 144 k-points, a Gaussian smearing of 0.15 eV is extrapolated to none, and the smooth cutoff's middle is 450 eV in r²SCAN, 450 eV in PBEsol and 450 eV in RPBE. The search for lower electronic states was on for these energies.", "search": "Potentials only proposed the structures. 1,764 trials, many with annealing, varied the grains' slide and the boundary's number of atoms, in repeats of up to 2 coincidence cells. Most ran on the learned potential NEP89, and the learned potential PET-MAD ranked the best. The first two searches, which were independent, ended on the same energy. r²SCAN relaxed 5 candidates, and this is the lowest that ended soundly, or the simplest within 0.003 J/m² plus 0.7% of it. The cut is the weakest that the potential found among 27 flat and wavy ones, with the two weakest compared in r²SCAN.", "lab_check": "This sort missed its lab check, of clean boundaries in metals. The median of three of our higher-energy boundaries stood for a polycrystal. The energies were measured hot, and ours are at 0 K. Works of separation are unchecked.", "our_tests": "These are of samples from all our crystals. Of 62 boundaries searched again, about three times as long and from other seeds, 4 fell by 3 to 5% in energy and no other by over 1%. In 30, grains 1.7 times as thick changed the energy by 1.3% on average (at most 6.5%), and the excess volume by 0.03 Å (10% of its mean). Relaxing 13 again, with no symmetry and the program's own tolerances and test for saddles, left 12 within 0.5%, while one grain of the other transformed. On six, VASP's r²SCAN was within 3% of our DFT code's in the work of separation, and in the energy within 4%, or 0.003 J/m² for a twin of 0.02.", "geometry": {"relation": "The upper grain is the lower one turned by 180° about the boundary's normal.", "disorientation_deg": 16.1, "lower_grain's_directions": {"x": "[1-10]", "y": "[1 1 -10]"}, "r²SCAN_lattice_constants_A": [4.105, 4.105, 4.105], "in_series": ["symmetric tilt about [1-10], at 163.9° (the tilt angle, which is 0° on (001))"]}, "boundary_energy_J_m2": {"r²SCAN": 0.457, "PBEsol": 0.543, "RPBE": 0.364}, "work_of_separation_J_m2": {"r²SCAN": 1.67, "PBEsol": 1.82, "RPBE": 0.95}, "agreement": "The methods agree on the sign of the boundary's energy, and span 39% of r²SCAN's value. The methods agree on the sign of the work of separation, and span 52% of r²SCAN's value.", "r²SCAN_plain_faces": {"about": "r²SCAN relaxed the perfect crystal's slab, 14 Å thick or more and in its smallest repeat, at the flat cut on this plane that the potential found weakest. Where the grains' planes differ, it's the mean of their two slabs. The work to those faces is the work of that cleaving less the boundary's energy.", "work_of_cleaving_the_perfect_crystal_J_m2": 2.13, "work_of_separation_to_those_faces_J_m2": 1.67}, "r²SCAN_form": {"about": "A bond joins atoms within 3.5 Å. An atom is disturbed if its nearest shells, of twelve or more atoms, lie, as a root mean square, over a tenth of the shortest bond from their places in either grain. A hole's radius is the distance from its middle to the nearest nucleus. Counts are for one boundary.", "excess_volume_A3_per_A2": 0.29, "repeat_in_coincidence_cells": 1, "repeat's_area_A2": 30.1, "the_boundary's_plane_is": "a mirror", "disturbed_atoms_per_nm2": 19.9, "net_bonds_missing_per_nm2": 10.0, "bonds_cut_in_separation_per_nm2": 49.9, "shortest_distances_A": {"bicrystal": {"Ag–Ag": 2.64}, "bulk": {"Ag–Ag": 2.9}}, "roomiest_hole's_radius_A": {"bicrystal": 2.28, "bulk": 2.05}}, "r²SCAN_sites": {"about": "The 8 most disturbed of the boundary's unlike sites, and then the bulk's.", "columns": ["element", "height_over_the_boundary_A", "in_each_repeat", "bonds", "shortest_bond_A", "mean_bond_A", "voronoi_volume_A3", "bader_charge_e"], "rows": [["Ag", 1.32, 2, 10, 2.64, 2.83, 17.8, -0.02], ["Ag", 0.0, 1, 12, 2.9, 3.0, 19.2, 0.01], ["Ag", 1.95, 2, 11, 2.82, 2.94, 19.2, 0.0], ["Ag", 0.0, 1, 12, 2.83, 2.89, 17.1, 0.0], ["Ag", 1.46, 2, 12, 2.86, 2.93, 17.8, 0.0], ["Ag", 3.98, 2, 12, 2.69, 2.93, 17.5, 0.01], ["Ag", 2.82, 2, 12, 2.83, 2.91, 17.3, 0.01], ["Ag", 3.21, 2, 12, 2.84, 2.92, 17.4, 0.0], ["Ag", "bulk", null, 12, 2.9, 2.9, 17.3, 0.0]]}, "r²SCAN_other_forms": [{"repeat_in_coincidence_cells": 1, "boundary_energy_J_m2": 0.489, "excess_volume_A3_per_A2": 0.28}, {"repeat_in_coincidence_cells": 2, "boundary_energy_J_m2": 0.504, "excess_volume_A3_per_A2": 0.3}], "r²SCAN_structure": {"about": "The relaxed bicrystal, in Cartesian Å. One boundary lies at z = 12.93, and the other at about 0.", "cell": [[2.903, 0.0, 0.0], [1.451, 10.365, 0.0], [0.0, 0.0, 25.863]], "atoms": ["Ag 2.18 6.38 0.00", "Ag 0.73 0.21 0.00", "Ag 2.18 2.37 1.32", "Ag 3.63 8.54 1.46", "Ag 0.73 4.71 1.95", "Ag 0.73 0.42 2.82", "Ag 2.18 6.80 3.21", "Ag 2.18 2.80 3.98", "Ag 3.63 8.97 4.45", "Ag 0.73 5.02 4.99", "Ag 0.73 0.91 5.62", "Ag 2.18 7.18 6.16", "Ag 2.18 3.18 6.77", "Ag 3.63 9.46 7.31", "Ag 3.63 5.35 7.95", "Ag 0.73 1.39 8.48", "Ag 2.18 7.57 8.96", "Ag 2.18 3.56 9.72", "Ag 3.63 9.95 10.11", "Ag 3.63 5.66 10.98", "Ag 0.73 1.83 11.47", "Ag 2.18 7.99 11.61", "Ag 2.18 3.98 12.93", "Ag 3.63 10.15 12.93", "Ag 2.18 7.99 14.25", "Ag 0.73 1.83 14.39", "Ag 3.63 5.66 14.88", "Ag 3.63 9.95 15.75", "Ag 2.18 3.56 16.14", "Ag 2.18 7.57 16.91", "Ag 0.73 1.39 17.38", "Ag 3.63 5.35 17.92", "Ag 3.63 9.46 18.56", "Ag 2.18 3.18 19.09", "Ag 2.18 7.18 19.70", "Ag 0.73 0.91 20.24", "Ag 0.73 5.02 20.88", "Ag 3.63 8.97 21.41", "Ag 2.18 2.80 21.89", "Ag 2.18 6.80 22.66", "Ag 0.73 0.42 23.04", "Ag 0.73 4.71 23.91", "Ag 3.63 8.54 24.40", "Ag 2.18 2.37 24.54"]}, "run_times": ["search for the boundary's low forms, on the learned potential NEP89 (in LAMMPS) and the learned potential PET-MAD, 2 runs: 295 to 500 s each on 16 vCPUs (AMD EPYC, Intel Xeon).", "r²SCAN relaxation of the bulk, in our DFT code (1 atoms): 17 s on 16 vCPUs (AMD EPYC).", "r²SCAN relaxation of one form of the boundary, with single points of it and of the perfect crystal, in our DFT code, 5 runs (44 to 90 atoms): 181 to 507 s each on 16 vCPUs (AMD EPYC, AMD EPYC 9755, Intel Xeon).", "r²SCAN single points of the bicrystal and the perfect crystal, in our DFT code, 3 runs (22 to 90 atoms): 944 to 1,666 s each on 16 vCPUs (AMD EPYC, Intel Xeon, Intel Xeon 6975P-C).", "search for the weakest cut, on the learned potential PET-MAD (44 atoms): 56 s on 16 vCPUs (AMD EPYC).", "r²SCAN relaxation and single point of the cleaved cell, in our DFT code, 3 runs (25 to 44 atoms): 360 to 1,028 s each on 16 vCPUs (AMD EPYC, Intel Xeon).", "PBEsol relaxation of the bulk, in our DFT code (1 atoms): 20 s on 16 vCPUs (AMD EPYC).", "PBEsol single points of the bicrystal and the perfect crystal, in our DFT code (22 atoms): 295 s on 16 vCPUs (AMD EPYC).", "PBEsol single point of the cleaved cell, in our DFT code (44 atoms): 501 s on 16 vCPUs (Intel Xeon).", "RPBE relaxation of the bulk, in our DFT code (1 atoms): 13 s on 16 vCPUs (AMD EPYC).", "RPBE single points of the bicrystal and the perfect crystal, in our DFT code (22 atoms): 712 s on 16 vCPUs (Intel Xeon).", "RPBE single point of the cleaved cell, in our DFT code (44 atoms): 265 s on 16 vCPUs (AMD EPYC).", "search for the perfect crystal's weakest flat cut, on the learned potential PET-MAD (25 atoms): 17 s on 8 vCPUs (AMD EPYC)."]}